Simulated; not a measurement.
{"formula": "La8NiRh2C", "space_group": "P2/m", "property": "optical response and colour of a metal", "method": {"name": "r²SCAN", "program": "dft", "known_error": "In our tests on 21 metals, its reflectance near 633 nm missed the measured one by 4 percentage points in the median, but by 19 to 28 in copper, TiN and AuAl₂, and in an earlier test by 38 in VN."}, "notes": ["The spectrum is that of independent particles, without local fields or spin–orbit coupling. The free electrons' damping isn't calculated, but taken as 0.1 eV. The transitions between bands are smeared by 0.1 eV, and their lifetimes, which would smooth peaks and dips, are left out.", "A reflectance is a flat surface's at normal incidence, and the colour is that of its mirror reflection in daylight. They and ε are means over polarisations. The film is free-standing and has that mean ε, and the sunlight is AM1.5G. The sphere is far smaller than the wavelength, and a value for a range is a mean over photon energy.", "r²SCAN misplaces the f levels of La, so the transitions from or to them are unreliable.", "The lowest plasmon is taken as the first energy at which ε₁ rises through zero with an ε₂ under 2, or under 5 if that zero is sharp. The strongest peak of energy loss can lie far higher. Over 8 eV ε₁ often grazes zero, so the plasmon can be many eV wide, and another zero could have counted. Its energy hasn't been tested against measurement."], "structure": {"cell": {"a": 6.624, "b": 8.352, "c": 6.696, "beta": 91.41}, "sites": [["La", "2m", 0.2768, 0, 0.325], ["La", "2n", 0.2661, 0.5, 0.3051], ["La", "4o", 0.2136, 0.2704, 0.8332], ["Ni", "1a", 0, 0, 0], ["Rh", "2l", 0.5, 0.251, 0.5], ["C", "1b", 0, 0.5, 0]], "relaxed_in": "r²SCAN", "starting_structure": "a calculated one from the Alexandria database"}, "values": {"unscreened_plasma_energy_of_free_electrons_eV": 1.77, "least_unscreened_plasma_energy_over_polarisations_eV": 1.49, "polarisation_of_plasmon_and_onset": "in the direction in which the crystal conducts best", "lowest_plasmon_eV": 9.96, "interband_onset_eV": null, "reflectance_percent": {"450 nm": 46, "550 nm": 51, "633 nm": 52, "650 nm": 53}, "permittivity_at_633_nm": {"ε1": -1.4, "ε2": 16}, "interband_ε2": {"0.5 eV": 57, "0.75 eV": 41, "1 eV": 37, "1.25 eV": 28, "1.5 eV": 22, "2 eV": 16, "3 eV": 12, "5 eV": 5.4}, "plasmonic_quality_−ε1/ε2_at_633_nm": 0.08, "colour_CIELAB": {"L*": 76, "a*": 0, "b*": 5, "C*": 5}, "sunlight_absorbed_by_an_opaque_piece_percent": 45, "daylight_through_a_10_nm_film_percent": 30, "width_of_hyperbolic_range_eV": 0.0, "absorption_of_a_small_sphere_in_water_um2_per_um3": {"400 to 700 nm": 19, "700 to 1350 nm": 5.9}, "mean_interband_ε2_from_800_to_2500_nm": 35}, "ground_state": {"method": "r²SCAN", "program": "dft", "energy_above_hull_meV_per_atom": 86, "magnetic_order": "none"}, "notes_on_the_results": {"notes": ["The free electrons' plasma energy is 1.77 eV (2.1 at 18° from a, 1.7 at 19° from c and 1.5 along b). The plasmon is given for light polarised in the direction in which the crystal conducts best. That polarisation's ε₁ first rises through zero at 0.71 eV, but with an ε₂ of 34 that is too damped to count as a plasmon. The lowest zero that is sharp, or has little loss, is the plasmon at 9.96 eV.", "For light polarised in the direction in which the crystal conducts best, the ε₂ of the transitions between bands is already over 1 at 0.3 eV, the lowest energy that is looked at, so no onset is given. A clear window, in which it stays under 1 just above the plasmon, is looked for only where the plasmon lies under 5 eV.", "At 633 nm, by axis, ε is −4.5 + 15i at 31° from a, −0.80 + 18i at 32° from c and 1.2 + 16i along b. Depending on the polarisation, the reflectance runs from 48 to 56%, a contrast of 7 points by the unrounded values.", "The absorption of a small sphere of it in water has no strong, clear peak between 0.5 and 5 eV, but rises to 92 μm² per μm³ by 5 eV. The sphere's plasmon needs ε₁ near −3.5 and a small ε₂.", "From 1.17 eV to 3.09 eV, ε₁ is negative for one polarisation and positive for another, and that is the widest of several such stretches. But to count as hyperbolic it has to be larger in size than ε₂ in both, and no such range is 0.05 eV wide. Within that stretch it comes nearest at 2.53 eV, where ε is −1.6 + 11i at 15° from c and 1.9 + 13i along b."]}, "run_times": {"this_property": ["r²SCAN single point with independent-particle optics (12 atoms, 160 k-points, 80-point k-mesh for the optics, 284 bands, k·p interpolation between the k-points): 4.1 min on 16 vCPUs (Intel Xeon)."]}}